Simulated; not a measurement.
{"title": "Diffusion of Cd through Rh, by vacancies", "series": ["Cd in elemental metals, on the host's site", "Guests in Rh, on the host's site"], "method": "Plane-wave PAW DFT in our DFT code, in a neutral periodic cell of the ideal crystal, of fixed size, at 0 K, with no zero-point energy or spin–orbit coupling. The learned potential PET-OMat-S 1.0 proposed starting structures, and gives none of the values. r²SCAN relaxed them with quicker settings: a 2×2×2 k-mesh, a smearing of 0.2 eV, coarser grids, larger cores for a host's late metals, and plane waves that fade out around 390 eV. r²SCAN's energies are single points at those structures, on a 6×6×6 mesh (interpolated from a coarser one) with that cutoff at 450 eV and a search for lower electronic and magnetic states, and are extrapolated from a smearing of 0.1 eV to none. PBEsol, RPBE and optB86b-vdW gave single points on the coarse mesh, with spin only where r²SCAN has moments and with those structures stretched to each one's own lattice, and take r²SCAN's correction for the mesh.", "search": "The potential found 4 forms and tried 17 paths between them. r²SCAN then made 5 relaxations, screened the saddles that could matter by single points, and made 4 climbing-image elastic bands, from bent starts. No saddle's vibrations were calculated. The search allows one vacancy, within 4.9 Å of the guest, and at most one host atom on a wrong site, so it leaves out clusters of vacancies. This is diffusion through the perfect lattice, while in a real film grain boundaries are often much faster.", "definitions": "The migration barrier is the highest saddle of the lowest path found on which the guest can travel without end, over the defect's lowest form. The pair has to travel as a whole, so the vacancy must also get round the guest, or leave it and come back. A binding energy is positive where the two attract. The activation energies are the highest saddle over the lone guest on its site, with and without the cost of making the vacancy, and hold at low temperature while few guests are paired. But where a vacancy costs less than the binding energy, most guests on these sites are paired in equilibrium, so the one with equilibrium vacancies counts from the pair, and equals the migration barrier. Clusters aren't allowed for. A guest that prefers another sort of site has to pay that difference too. A removed host atom joins the host. A relaxation volume is by how much the defect would swell a free crystal, and directions are on the conventional cell's three axes.", "known_errors": "Against measurements, the main method's activation energies were 7% off on average (0.23 eV, and at worst 32% too low, for Pt in Pt) for self-diffusion in 9 metals, and 6% off on average (0.22 eV, and at worst 17% too high, for Al in Zr) for 14 solutes in Ni, W, Ti and Zr. Differences between guests in one host were off by 0.28 eV, which is 74% of their mean size, and 10 of the 11 over 0.3 eV had the right sign. That misses our mark for the differences. The barrier wasn't checked apart from the other terms. In tests, a final mesh 1.6 times as dense moved 9 barriers by 0.01 eV on average (0.4% of their size, and 0.03 eV at most), and 21 vacancies' formation energies by 0.03 eV on average (1.4% of their size, and 0.13 eV at most). Cells of twice the size moved 14 barriers by 0.09 eV on average (3.0% of their size, and 0.39 eV at most), and 12 vacancies' formation energies by 0.07 eV on average (2.3% of their size, and 0.29 eV at most). VASP in our DFT code's place moved 7 barriers by 0.01 eV on average (0.3% of their size, and 0.02 eV at most), and 4 vacancies' formation energies by 0.01 eV on average (0.3% of their size, and 0.02 eV at most). The search can miss a lower path or form. Of 53 routes that a test searched again, twice as hard and with other potentials, 4 ended with a saddle or a resting form over 0.1 eV lower, and 2 with one that much higher, by up to 23% of the barrier. Binding energies are less sure in proportion. The denser mesh moved 7 of them by 0.03 eV on average (9% of their size, and 0.06 eV at most), and the larger cells moved 10 by 0.04 eV (10%, and 0.14 eV at most).", "host": {"name": "Rh", "structure": "face-centred cubic", "space_group": "Fm-3m (225)", "r²SCAN lattice constants, Å": [3.801, 3.801, 3.801], "r²SCAN bulk modulus, GPa": 280, "supercell": "108 sites, at least 11.4 Å from their images"}, "values": {"migration barrier, eV": {"r²SCAN": 1.85, "PBEsol": 2.05, "RPBE": 1.71, "optB86b-vdW": 1.88}, "vacancy's formation energy, eV": {"r²SCAN": 1.84, "PBEsol": 2.17, "RPBE": 1.76, "optB86b-vdW": 2.04}, "activation energy with equilibrium vacancies, eV": {"r²SCAN": 3.45, "PBEsol": 3.91, "RPBE": 3.19, "optB86b-vdW": 3.64}, "binding energy of the lowest pair, eV": {"r²SCAN": 0.24, "PBEsol": 0.31, "RPBE": 0.28, "optB86b-vdW": 0.28}, "activation energy at a fixed concentration of vacancies, eV": {"r²SCAN": 1.6, "PBEsol": 1.74, "RPBE": 1.44, "optB86b-vdW": 1.6}, "r²SCAN binding energy of a pair 4.66 Å apart, partly with the quicker settings, eV": 0.04, "the path's highest hop that moves the guest": {"in which": "the guest moves 2.37 Å", "its top over the lowest pair, eV": {"r²SCAN": 0.85, "PBEsol": 0.95, "RPBE": 0.78, "optB86b-vdW": 0.87}}, "directions": "That barrier is for travel in all three dimensions.", "agreement": "r²SCAN, PBEsol, RPBE and optB86b-vdW put the migration barrier from 1.71 to 2.05 eV, a spread of 18% of r²SCAN's value."}, "rates": {"about": "Each is log₁₀ of a rate in s⁻¹, as ν exp(−E/kT) with that functional's energy. ν is 3.5 THz, the frequency in a sine-shaped well of the limiting hop's r²SCAN height, length and mass. That leaves out the entropy and the number of equivalent hops, which can add two or more decades, and an error of 0.1 eV is 0.75 decades at 400 °C.", "one pair's passages over the highest saddle": {"100 °C": {"r²SCAN": -12.4, "PBEsol": -15.1, "RPBE": -10.6, "optB86b-vdW": -12.8}, "400 °C": {"r²SCAN": -1.3, "PBEsol": -2.8, "RPBE": -0.3, "optB86b-vdW": -1.5}, "800 °C": {"r²SCAN": 3.9, "PBEsol": 2.9, "RPBE": 4.5, "optB86b-vdW": 3.7}}, "one guest atom's, with equilibrium vacancies": {"100 °C": {"r²SCAN": -34.0, "PBEsol": -40.2, "RPBE": -30.6, "optB86b-vdW": -36.7}, "400 °C": {"r²SCAN": -13.3, "PBEsol": -16.7, "RPBE": -11.4, "optB86b-vdW": -14.7}, "800 °C": {"r²SCAN": -3.6, "PBEsol": -5.8, "RPBE": -2.5, "optB86b-vdW": -4.6}}}, "the lowest form, in r²SCAN": {"form": "The guest is on a site of Rh, 0.16 Å from its centre. Empty site: Rh (2.5 Å from the guest).", "guest's nearest atoms' distances, Å": {"Rh": [2.69, 2.69, 2.69, 2.69, 2.73, 2.73, 2.8, 2.8, 2.8, 2.8, 2.87]}, "guest's Bader charge, e": 0.45, "guest's Bader volume, Å³": 14.3, "guest's moment, μB": 0.0, "relaxation volume, Å³": 0.1, "atoms around the guest (x y z from it, Å)": "Rh 0.11 -1.84 1.96; Rh -1.84 0.11 1.96; Rh -1.84 0.11 -1.96; Rh 0.11 -1.84 -1.96; Rh 2.03 -1.82 0.00; Rh -1.82 2.04 0.00; Rh 2.04 0.11 -1.92; Rh 2.04 0.11 1.92; Rh 0.11 2.04 1.92; Rh 0.11 2.04 -1.92; Rh 2.03 2.03 0.00"}, "the highest saddle, in r²SCAN": {"on a hop in which": "an atom of Rh moves 2.56 Å", "that atom's nearest atoms' distances, Å": {"Rh": [2.46, 2.46, 2.47, 2.47, 2.9, 2.91, 2.91, 2.95]}, "guest's nearest atoms' distances, Å": {"Rh": [2.68, 2.68, 2.69, 2.7, 2.74, 2.74, 2.79, 2.8, 2.8, 2.81, 2.85, 3.4]}, "guest's Bader charge, e": 0.46, "guest's Bader volume, Å³": 14.0, "guest's moment, μB": 0.0, "relaxation volume, Å³": 2.9, "atoms around the guest (x y z from it, Å)": "Rh 0.04 -1.85 1.94; Rh -1.83 0.11 -1.96; Rh 0.10 -1.85 -1.96; Rh -1.80 0.24 2.00; Rh 2.03 -1.84 0.00; Rh -1.82 2.06 -0.01; Rh 0.11 2.03 -1.92; Rh 2.03 0.10 -1.92; Rh 2.03 0.09 1.92; Rh 0.12 2.04 1.93; Rh 2.02 2.01 0.00; Rh -2.73 -1.79 0.95"}, "path": {"about": "Energies here are r²SCAN's with the quicker settings, over form A, which is the lowest with the final ones. These hops can be repeated without end, and each round advances the guest by 1.34 Å along [1 0 -1] on average.", "forms": {"A": {"energy, eV": 0.0, "form": "The guest is on a site of Rh, 0.16 Å from its centre. Empty site: Rh (2.5 Å from the guest)."}, "B": {"energy, eV": 0.2, "form": "The guest is on a site of Rh, 0.01 Å from its centre. Empty site: Rh (4.6 Å from the guest)."}}, "hops": [{"from": "A", "to": "B", "in which": "an atom of Rh moves 2.56 Å", "top, eV": 1.71}, {"from": "B", "to": "A", "in which": "an atom of Rh moves 2.56 Å", "top, eV": 1.71}, {"from": "A", "to": "A", "in which": "the guest moves 2.37 Å", "top, eV": 0.81}]}, "run_times": ["r²SCAN relaxation of the perfect supercell, in our DFT code (108 atoms): 53 s on 16 vCPUs (AMD EPYC).", "r²SCAN single points at the full cutoff, on the fine mesh with a search for lower electronic states, and on the coarse mesh, in our DFT code, 2 runs (107 to 108 atoms): 690 to 825 s each on 16 vCPUs (AMD EPYC).", "single points in PBEsol, RPBE, optB86b-vdW, in our DFT code, 2 runs (107 to 108 atoms): 174 to 183 s each on 8 vCPUs (AMD EPYC).", "relaxations of a reference crystal or molecule in each functional, in our DFT code, 4 runs (1 to 2 atoms): 6 to 22 s each on 8 vCPUs (AMD EPYC, Intel Xeon 6975P-C, Intel Xeon Platinum 8488C).", "a search for forms and paths with the learned potential PET-OMat-S 1.0, which only proposes structures (107 atoms): 145 s on 8 vCPUs (AMD EPYC).", "a stretch of the search for the lowest path, which is many r²SCAN relaxations and elastic bands, in our DFT code (107 atoms): 50 s on one H100.", "r²SCAN single points at the full cutoff, on the fine mesh with a search for lower electronic states, and on the coarse mesh, in our DFT code, 5 runs (107 to 108 atoms): 37 to 55 s each on one H100.", "single points in PBEsol, RPBE, optB86b-vdW, in our DFT code, 2 runs (107 to 108 atoms): 14 to 26 s each on one H100.", "a search for single sites' forms with the learned potential PET-OMat-S 1.0, which only proposes structures, 2 runs (107 to 108 atoms): 47 to 76 s each on 4 vCPUs (AMD EPYC, Intel Xeon).", "r²SCAN relaxations of one site, in our DFT code, 2 runs (107 to 108 atoms): 56 to 76 s each on 8 vCPUs (AMD EPYC, AMD EPYC 9755)."]}